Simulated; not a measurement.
{"formula": "Cu2CdGeTe2Se2", "space_group": "C2", "property": "point defect", "of": {"defect": "F on Te's site"}, "method": {"name": "HSE06 supercell at one k-point, with the atoms held where r²SCAN+rVV10 left them after a search in PBEsol, and corrected for its size", "program": "VASP 6.6.1, with our DFT code for the band gap and the permittivities, and pydefect 0.10.1 for the correction"}, "notes": ["Charges from +1 to −1 were calculated, in a supercell of 48 atoms whose images lie 11.0 Å apart. There, at one mean-value k-point, away from Γ, VASP relaxed eleven defect structures with PBEsol, and then, with r²SCAN+rVV10, the best at each charge that the defect held. A relaxation stops, often at its first step in the second functional, once it is predicted to gain under 4 meV more in the first or 8 meV in the second, and that gain is counted. One that runs out of steps may have up to 50 meV left. The size correction (after Kumagai and Oba) uses a static permittivity of 12.5 to 13.6 by axis, from our DFT code's perturbation theory with r²SCAN. That functional gives this crystal a direct gap of only 0.20 eV, so the permittivity is a rough one, from a coarse k-mesh that avoids the points of high symmetry.", "Only the nearest neighbours are listed, so longer bonds may be left out.", "The remaining notes are on the crystal's structure and ground state.", "The ground state's two gaps alone don't show whether spin–orbit coupling has inverted the bands.", "r²SCAN+rVV10 puts Cu's and Ag's filled d levels too high, so such a compound's gap is typically 0.6 to 1.1 eV too narrow, and can close."], "caution": "Some of these results are doubtful; see the notes after them.", "structure": {"cell": {"a": 12.835, "b": 5.953, "c": 5.943, "beta": 116.65}, "sites": [["Cu", "4c", 0.2498, 0, 0.2764], ["Cd", "2a", 0, 0.4912, 0], ["Ge", "2b", 0, 0.0285, 0.5], ["Te", "4c", 0.1401, 0.7749, 0.8708], ["Se", "4c", 0.1336, 0.2421, 0.3976]], "relaxed_in": "r²SCAN+rVV10", "starting_structure": "a calculated one from the Open Quantum Materials Database"}, "values": {"host_band_gap_eV": 0.79, "stable_charges": null, "transition_levels": [{"charges": "+1/-1", "above_valence_band_eV": null, "below_conduction_band_eV": null}]}, "ground_state": {"method": "r²SCAN+rVV10", "program": "our DFT code", "energy_above_hull_meV_per_atom": 21, "magnetic_order": "none"}, "notes_on_the_results": {"notes": ["VASP then ran HSE06 on two of the defect's structures and on the perfect cell, with the atoms held. Those are the states that were stable in r²SCAN or might become so, and the hybrid hasn't tested any other charge. The valence-band top is the perfect cell's highest level, moved by r²SCAN's step from its k-point to the true top, and the gap of 0.8 eV is HSE06's by our DFT code. These values leave out spin–orbit coupling, which narrows the ground state's gap by 0.07 eV.", "As the Fermi level rises through the gap, the defect's charge seems to go from +1 to −1. (+1/−1) isn't settled: at a charge of 0, not every starting structure settled in the search for a distortion that traps its electron. Whatever that state's energy, the charges +1 and −1 cross 0.63 eV above the valence-band top and 0.15 eV below the conduction-band bottom, so the donor level is at least that deep. The charge of −1 may not be stable at all, since the state at a charge of 0 may lie lower.", "Counting from the valence-band top, the study from r²SCAN+rVV10's energies, in the same gap, has (+1/−1) unsettled at 0.47 eV.", "At a charge of +1, it has 1 Ge at 1.80 Å, where Te had 2 Cu at 2.56 Å, 1 Ge at 2.61 Å and 1 Cd at 2.81 Å (of which 2 Cu are now 3.52 to 3.72 Å away and 1 Cd is now 3.10 Å away), and lies 1.0 Å off the site. At a charge of −1, it has 1 Cu at 2.03 Å and 1 Cd at 2.17 Å, where Te had 2 Cu at 2.56 Å, 1 Ge at 2.61 Å and 1 Cd at 2.81 Å (of which 1 Cu is now 3.37 Å away and 1 Ge is now 2.91 Å away), and lies 1.0 Å off the site.", "Not every starting structure settled in the search for a distortion that traps an electron at a charge of +1, so a lower state at a charge of 0 may have been missed."], "on_the_method": {"known_error": "Twenty donors' levels were 0.13 eV from measured ones on average, but the eight deeper than 0.1 eV were 0.3 off and the worst 1.2."}}, "run_times": {"this_property": ["Our DFT code, r²SCAN single point, 2 runs (8 atoms): 12 s (48 k-points) and 20 s (200 k-points) on 4 vCPUs (AMD EPYC).", "Our DFT code, r²SCAN single point with band energies (8 atoms, 135 k-points, bands at 179 k-points): 12 s on 16 vCPUs (Intel Xeon).", "Our DFT code, r²SCAN single point with band energies (8 atoms, 135 k-points, bands at 5 k-points): 14 s on 4 vCPUs (AMD EPYC).", "Our DFT code, HSE06 single point with band energies, 2 runs (8 atoms, 75 k-points): 2.1 min (bands at 1 k-point) and 2.5 min (bands at 5 k-points) on 16 vCPUs (AMD EPYC).", "Our DFT code, HSE06 single point (8 atoms, 75 k-points): 99 s on 16 vCPUs (AMD EPYC).", "Our DFT code, r²SCAN single point with band energies (8 atoms, 5×5×5 k-mesh, bands at 4 k-points): 20 s on 4 vCPUs (AMD EPYC).", "Our DFT code, r²SCAN DFPT permittivity and Born charges with their ground state (8 atoms, 42 k-points): 3.2 min on 16 vCPUs (AMD EPYC).", "Our DFT code, r²SCAN DFPT Γ-point phonons with their ground state (8 atoms, 42 k-points): 15 min on 16 vCPUs (AMD EPYC).", "pydefect, finite-size charge corrections, 15 runs: 2 to 3 s each on 4 vCPUs (AMD EPYC), summing to 36 s.", "Its runs, timed or not, include those on the perfect crystal, and the semilocal search for the defect's structures."]}}